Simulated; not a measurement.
{"material": "YPt", "space_group": "Pnma (62)", "method": "Plane-wave PAW DFT in our DFT code, on a perfect, fully ordered crystal, which may really be disordered, or stable only at another pressure or temperature. The main method, r²SCAN, relaxed it at 0 K within its space group, and searched its primitive cell for a lower electronic or magnetic state. Its Fermi surface is in r²SCAN, PBEsol, LAK (the meta-GGA of Lebeda, Aschebrock and Kümmel), HSE06 and r²SCAN with spin–orbit coupling, all from that structure and any moments, with no further search. Spin–orbit coupling is left out unless it's named. The interpolated bands were cut into sheets at a row of energies, for a thermal mean at 295 K, and Chambers's formula was summed over the electrons' semiclassical orbits on them, without magnetic breakdown. Except in any section on phonons, the scattering isn't calculated. Every state is assumed to have either the same mean free path λ or the same relaxation time, whose size then cancels from the weak-field Hall coefficient.", "definitions": "The Hall tensor R is that of E = (R B) × J, and is negative for electrons. Its mean is a third of its trace. The Hall density is 1/|eR|, from that mean, and counts the carriers only for a single round pocket. ρλ is the resistivity times an equal path, and its mean is that of the mean conductivity. The Hall mobility is the size of the mean R over the mean resistivity, so in an anisotropic metal it mixes directions. It's left out where the anisotropy is extreme, or puts it above the mobility for every choice of axes. The ballistic conductance is per area of the named plane. x lies along a, y in the plane of a and b, and z at right angles to both.", "tests": "Our tests, as shares of a Hall tensor's largest component (or of 0.5e-10 m³/C, if that is more), for assumed scattering: in the main method, finer meshes and sheets moved about 4,000 metals' tensors at 0 K by a median 0.3%, about one in 100 by over 10%, and the worst by 56%. Our own sum over the triangles stands in for the orbits where the usual sheets failed, where ρλ differs over tenfold between directions, or where the tensors at 0 and 295 K lie very far apart. In PBEsol, VASP with BoltzTraP2 repeated 131 cells of up to 8 atoms within a median 2.5% for equal paths and 5% for equal times, though a tenth were over about 20% off, and the worst 73%. The finer settings moved the mean transverse magnetoresistance at 100 T nm by a median 0.3% of itself and up to 20%, where it's over 0.001%. HSE06's k-mesh is twice as coarse as the others', and neither it nor the phonons' meshes were tested.", "lab_check": "Our Hall coefficients missed their lab check, which was fixed beforehand for equal paths. In 15 nonmagnetic compounds at room temperature, two of them silicides and none an aluminide, the main method's differed from the measured ones by a median 59%, with one sign wrong, and 5 of 14 elements' signs were wrong too. For equal times the compounds' differed by 57%, with no sign wrong. With the phonons' own scattering they differed by 39%, with no sign wrong, in the 14 that gave a value. Most of the measurements are of films or were read off figures, and three doubtful ones were left out. Other studies of three of our worst misses, which we looked for only afterwards, differ from those used by up to tenfold and lie nearer to ours, so these figures may overstate our errors up to twofold.", "series": ["The Pt–Y system: Hall coefficients", "Crystals in Pnma with 4 Pt and 4 X in the primitive cell: Hall coefficients"], "doubts": ["Some of these results are doubtful; see the notes after them."], "with_the_phonons'_scattering": "Its phonons weren't calculated, so its stability is unchecked too.", "Hall_coefficient_at_295_K_for_assumed_scattering_1e-10_m3_C": {"r²SCAN": {"equal_mean_free_paths": {"field along a": -0.057, "field along b": -0.207, "field along c": 0.76, "mean": 0.165}, "equal_relaxation_times": {"field along a": 1.76, "field along b": -0.049, "field along c": 1.48, "mean": 1.06}}, "PBEsol": {"equal_mean_free_paths": {"field along a": -0.585, "field along b": -0.398, "field along c": 0.818, "mean": -0.055}, "equal_relaxation_times": {"field along a": 1.54, "field along b": -0.053, "field along c": 1.57, "mean": 1.02}}, "LAK": {"equal_mean_free_paths": {"field along a": 0.273, "field along b": -0.561, "field along c": 0.785, "mean": 0.166}, "equal_relaxation_times": {"field along a": 1.9, "field along b": -0.27, "field along c": 1.54, "mean": 1.06}}, "HSE06": {"equal_mean_free_paths": {"field along a": 0.323, "field along b": -1.23, "field along c": 0.317, "mean": -0.195}, "equal_relaxation_times": {"field along a": 1.82, "field along b": -0.461, "field along c": 1.14, "mean": 0.833}}, "r²SCAN with spin–orbit coupling": {"equal_mean_free_paths": {"field along a": 1.85, "field along b": -2.74, "field along c": 0.685, "mean": -0.068}, "equal_relaxation_times": {"field along a": 1.62, "field along b": -2.65, "field along c": 1.36, "mean": 0.111}}}, "its_mean_for_equal_paths": {"sign": "The methods disagree on its sign.", "range_across_methods_1e-10_m3_C": 0.361, "as_percent_of_their_mean_size": 280.0, "equal_times_give_the_opposite_sign_in": ["PBEsol", "HSE06", "r²SCAN with spin–orbit coupling"]}, "from_that_mean": {"r²SCAN": {"sign": "as of holes", "Hall_density_1e22_per_cm3": 37.8, "Hall_density_per_atom": 8.33, "Hall_mobility_for_each_nm_of_path_cm2_V_s": 0.101}, "LAK": {"sign": "as of holes", "Hall_density_1e22_per_cm3": 37.7, "Hall_density_per_atom": 8.31, "Hall_mobility_for_each_nm_of_path_cm2_V_s": 0.101}}, "by_band_in_r²SCAN_for_equal_paths": {"about": "The bands near the Fermi level, upwards in energy, but for those with next to no part. Two that a screw axis sticks together on a face of the zone count as one.", "bands": [{"percent_of_the_conductivity": 50.0, "part_of_the_mean_Hall_coefficient_1e-10_m3_C": 5.39}, {"percent_of_the_conductivity": 50.0, "part_of_the_mean_Hall_coefficient_1e-10_m3_C": -5.22}]}, "magnetoresistance": {"about": "The rise of the resistivity in a field, in % and to no finer than 0.001, for equal paths. It depends only on the field times the path. A mean is over fields and currents along x, y and z. These values have no lab check.", "transverse_mean": {"r²SCAN": {"100 T nm": 1.8, "1000 T nm": 53.0}, "PBEsol": {"100 T nm": 1.8, "1000 T nm": 53.0}, "LAK": {"100 T nm": 1.8, "1000 T nm": 53.0}, "HSE06": {"100 T nm": 1.9, "1000 T nm": 52.0}, "r²SCAN with spin–orbit coupling": {"100 T nm": 1.8, "1000 T nm": 59.0}}, "longitudinal_mean": {"r²SCAN": {"100 T nm": 1.1, "1000 T nm": 22.0}, "PBEsol": {"100 T nm": 1.1, "1000 T nm": 22.0}, "LAK": {"100 T nm": 1.1, "1000 T nm": 21.0}, "HSE06": {"100 T nm": 1.1, "1000 T nm": 21.0}, "r²SCAN with spin–orbit coupling": {"100 T nm": 0.72, "1000 T nm": 14.0}}, "in_r²SCAN_at_100_T_nm": {"field along x": {"current along x": 1.1, "current along y": 1.8, "current along z": 2.5}, "field along y": {"current along x": 1.8, "current along y": 1.2, "current along z": 1.7}, "field along z": {"current along x": 1.6, "current along y": 1.5, "current along z": 1.1}}}, "Fermi_surface": {"r²SCAN": {"rho_lambda_1e-16_ohm_m2": {"along a": 14.7, "along b": 13.3, "along c": 24.4, "mean": 16.3}, "mean_speed_1e5_m_s": 4.97, "ballistic_conductance_1e15_S_m2": {"(001)": 0.365, "(100)": 0.49, "(010)": 0.529, "(110)": 0.514, "(101)": 0.415, "(011)": 0.456, "(111)": 0.466}}, "PBEsol": {"rho_lambda_1e-16_ohm_m2": {"along a": 14.7, "along b": 13.1, "along c": 23.8, "mean": 16.1}, "mean_speed_1e5_m_s": 4.76, "ballistic_conductance_1e15_S_m2": {"(001)": 0.372, "(100)": 0.491, "(010)": 0.537, "(110)": 0.52, "(101)": 0.42, "(011)": 0.463, "(111)": 0.472}}, "LAK": {"rho_lambda_1e-16_ohm_m2": {"along a": 14.6, "along b": 13.7, "along c": 24.4, "mean": 16.4}, "mean_speed_1e5_m_s": 4.99, "ballistic_conductance_1e15_S_m2": {"(001)": 0.363, "(100)": 0.489, "(010)": 0.517, "(110)": 0.508, "(101)": 0.416, "(011)": 0.448, "(111)": 0.461}}, "HSE06": {"rho_lambda_1e-16_ohm_m2": {"along a": 14.4, "along b": 13.4, "along c": 24.7, "mean": 16.3}, "mean_speed_1e5_m_s": 5.64, "ballistic_conductance_1e15_S_m2": {"(001)": 0.363, "(100)": 0.494, "(010)": 0.523, "(110)": 0.518, "(101)": 0.416, "(011)": 0.452, "(111)": 0.467}}, "r²SCAN with spin–orbit coupling": {"rho_lambda_1e-16_ohm_m2": {"along a": 16.1, "along b": 15.2, "along c": 29.6, "mean": 18.6}, "mean_speed_1e5_m_s": 4.3, "ballistic_conductance_1e15_S_m2": {"(001)": 0.304, "(100)": 0.432, "(010)": 0.456, "(110)": 0.458, "(101)": 0.362, "(011)": 0.396, "(111)": 0.412}}}, "at_0_K": {"Hall_coefficient_1e-10_m3_C": {"r²SCAN": {"equal_mean_free_paths": {"field along a": -0.824, "field along b": 0.583, "field along c": 2.34, "mean": 0.7}, "equal_relaxation_times": {"field along a": 1.73, "field along b": 0.45, "field along c": 2.06, "mean": 1.41}}}, "largest_change_of_a_component_with_finer_meshes_and_sheets_in_r²SCAN": {"equal_mean_free_paths": {"1e-10_m3_C": 0.004, "percent_of_the_largest_component": 0.2}, "equal_relaxation_times": {"1e-10_m3_C": 0.005, "percent_of_the_largest_component": 0.2}}}, "copper_calculated_likewise": {"Hall_coefficient_at_295_K_1e-10_m3_C": {"with_the_phonons'_scattering": {"r²SCAN": -0.399, "PBEsol": -0.389, "RPBE": -0.477}, "equal_mean_free_paths": {"r²SCAN": -0.357, "PBEsol": -0.358, "LAK": -0.35, "HSE06": -0.375}, "equal_relaxation_times": {"r²SCAN": -0.452, "PBEsol": -0.453, "LAK": -0.444, "HSE06": -0.472}}, "transverse_magnetoresistance_at_100_T_nm_percent": {"r²SCAN": 0.027, "PBEsol": 0.027, "LAK": 0.027, "HSE06": 0.028}}, "structure_in_r²SCAN": {"conventional_cell": {"lengths_A": [7.0746, 4.4907, 5.5567], "angles_deg": [90.0, 90.0, 90.0]}, "primitive_vectors_A": [[7.0746, 0.0, 0.0], [0.0, 4.4907, 0.0], [0.0, 0.0, 5.5567]], "fractional_sites": [["Y", 0.1824, 0.25, 0.1404], ["Y", 0.3176, 0.75, 0.6404], ["Y", 0.8176, 0.75, 0.8596], ["Y", 0.6824, 0.25, 0.3596], ["Pt", 0.0432, 0.25, 0.6534], ["Pt", 0.4568, 0.75, 0.1534], ["Pt", 0.9568, 0.75, 0.3466], ["Pt", 0.5432, 0.25, 0.8466]]}, "notes_on_the_results": {"doubts": ["In HSE06 the program warned of a possible lower state, with a gap or unpaired spins, though true metals can get that warning too. None was searched for.", "For a field along at least one axis, the Hall coefficient's sign depends on the scattering.", "In r²SCAN its bands' parts of the mean Hall coefficient for equal paths nearly cancel, so unequal scattering could change even its sign."]}, "run_times": ["r²SCAN relaxation of the crystal, with a search for lower electronic states, in our DFT code (8 atoms): 134 s on 32 vCPUs (AMD EPYC).", "r²SCAN Fermi sheets at 295 K, with their orbits in a magnetic field, in our DFT code (8 atoms): 166 s on 16 vCPUs (AMD EPYC).", "r²SCAN Fermi sheets at 0 K, with their orbits in a magnetic field, in our DFT code, 2 runs (8 atoms): 67 to 83 s each on 16 vCPUs (AMD EPYC, Intel Xeon).", "PBEsol Fermi sheets at 295 K, with their orbits in a magnetic field, in our DFT code (8 atoms): 259 s on 16 vCPUs (Intel Xeon).", "LAK Fermi sheets at 295 K, with their orbits in a magnetic field, in our DFT code (8 atoms): 228 s on 16 vCPUs (Intel Xeon).", "HSE06 Fermi sheets at 295 K, with their orbits in a magnetic field, in our DFT code (8 atoms): 217 s on 16 vCPUs (Intel Xeon).", "r²SCAN with spin–orbit coupling Fermi sheets at 295 K, with their orbits in a magnetic field, in our DFT code (8 atoms): 446 s on 16 vCPUs (Intel Xeon)."]}